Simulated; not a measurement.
{"formula": "Sc2BiAs", "space_group": "P6_3/mmc", "property": "band gap", "method": {"name": "HSE06, without phonons or spin–orbit coupling, but for the values that name the coupling", "program": "dft", "known_error": "In our tests HSE06 closed several narrow gaps, of up to 0.3 eV, and an optical one of 0.75 eV. A zero can also be false where the real crystal has a lower symmetry."}, "values": {"band_gap_eV": 0.0, "band_gap_with_spin_orbit_eV": 0.0}, "structure": {"cell": {"a": 4.032, "c": 13.493}, "sites": [["Sc", "4f", "1/3", "2/3", 0.6104], ["Bi", "2c", "1/3", "2/3", 0.25], ["As", "2a", 0, 0, 0]], "relaxed_in": "r²SCAN", "starting_structure": "a calculated one, made by putting other elements into a structure from the Materials Project or the Crystallography Open Database and relaxing it with the learned potential PET-OMat"}, "ground_state": {"method": "r²SCAN", "program": "dft", "energy_above_hull_meV_per_atom": 17, "band_gap_eV": 0.0, "band_gap_with_spin_orbit_eV": 0.0, "magnetic_order": "none"}, "notes_on_the_results": {"notes": ["When HSE06 is made self-consistent with spin–orbit coupling, there is still no gap."]}, "run_times": {"this_property": ["HSE06 single point with band energies (8 atoms, 98 k-points, bands at 2 k-points): 25 s on 16 vCPUs (AMD EPYC).", "r²SCAN+SOC single point with band energies (8 atoms, 192 k-points, with a search for the band edges over many further k-points): 5 s on 16 vCPUs (AMD EPYC).", "HSE06+SOC single point with band energies (8 atoms, 98 k-points, bands at 2 k-points): 95 s on 32 vCPUs (AMD EPYC).", "Together these used 59 vCPU-minutes."]}}